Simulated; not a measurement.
{"formula": "VCrAlC", "space_group": "P6_3mc", "property": "Bader charges", "method": {"name": "r²SCAN, with Bader's analysis of the density", "program": "our DFT code", "known_error": "In our tests on over 100 crystals, our DFT code's and VASP's mean charges of an element differed by 0.01 e in the median, and by about 0.3 e at most, in perchlorates, where our DFT code's match a calculation with all the electrons."}, "notes": ["A Bader charge is not an oxidation state: in a salt it's usually smaller, and in an alloy it also counts how the atoms share the space.", "Our own script averages the atoms' charges, and gives any maximum of the density on a bond between two like atoms of a non-metal or metalloid to those atoms.", "Electrons between the atoms, as in an electride, count as an atom's unless the density has a maximum there.", "The remaining notes are on the crystal's structure and ground state.", "r²SCAN puts the magnetic metals Cr, Fe and Co too low in energy beside many of their compounds, so one that has been made can seem unstable, most of all where that element is among its competing phases.", "r²SCAN can give a metal moments that are too large, or that the real one lacks, and can choose the wrong order."], "caution": "The crystal's structure or ground state is in some doubt; see the notes after the results.", "values": {"mean_charges_e": {"V": 0.99, "Cr": 0.69, "Al": -0.03, "C": -1.65}, "mean_basin_volumes_Å3": {"V": 10.3, "Cr": 11.0, "Al": 15.4, "C": 9.9}}, "structure": {"cell": {"a": 2.877, "c": 13.017}, "sites": [["V", "2b", "1/3", "2/3", 0], ["Cr", "2b", "1/3", "2/3", 0.33], ["Al", "2b", "1/3", "2/3", 0.6659], ["C", "2a", 0, 0, 0.4133]], "relaxed_in": "r²SCAN", "starting_structure": "a calculated one from the Open Quantum Materials Database"}, "ground_state": {"method": "r²SCAN", "program": "our DFT code", "energy_above_hull_meV_per_atom": 74, "magnetic_order": "antiferromagnetic"}, "notes_on_the_results": {"notes": ["The remaining notes are on the crystal's structure and ground state.", "A non-collinear magnetic order, of which none was calculated, is likely to be lower.", "In its magnetic order, a distortion strains the crystal by up to 0.2% and shifts atoms by up to 0.01 Å, which is averaged out in the structure that is given."]}, "run_times": {"this_property": ["Our DFT code, r²SCAN single point with Bader charges (32 atoms, 400 k-points, spin-polarised): 5.4 min on 16 vCPUs (AMD EPYC)."]}}